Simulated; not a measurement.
{"formula": "Cu2CdSnS4", "space_group": "Pmn2_1", "property": "point defect", "of": {"defect": "S vacancy", "site": ["S", "4b", 0.257, 0.1477, 0.3573]}, "method": {"name": "HSE06 supercell at one k-point, with the atoms held where r²SCAN left them after a search in PBEsol, and corrected for its size", "program": "VASP 6.6.1, with our DFT code for the band gap and the permittivities, and pydefect 0.10.1 for the correction", "known_error": "Seven anion vacancies' levels were 0.5 eV from measured ones on average."}, "notes": ["The remaining notes are on the crystal's structure and ground state.", "r²SCAN puts Cu's and Ag's filled d levels too high, so such a compound's gap is typically 0.6 to 1.1 eV too narrow, and can close."], "caution": "Some of these results are doubtful; see the notes after them.", "values": {"host_band_gap_eV": 1.13, "stable_charges": [0], "further_charges_may_be_stable": true, "transition_levels": []}, "structure": {"cell": {"a": 7.853, "b": 6.719, "c": 6.43}, "sites": [["Cu", "4b", 0.2504, 0.1677, 0], ["Cd", "2a", 0, 0.3335, 0.5015], ["Sn", "2a", 0, 0.6737, 0.9994], ["S", "2a", 0, 0.3235, 0.8981], ["S", "2a", 0, 0.6951, 0.3787], ["S", "4b", 0.257, 0.1477, 0.3573]], "relaxed_in": "r²SCAN", "starting_structure": "a guess, made by putting other elements into a known structure and scaling its cell"}, "ground_state": {"method": "r²SCAN", "program": "our DFT code", "energy_above_hull_meV_per_atom": 9, "magnetic_order": "none"}, "notes_on_the_results": {"notes": ["Charges from +2 to 0 were calculated, in a supercell of 64 atoms whose images lie 12.2 Å apart. There, at one mean-value k-point, away from Γ, VASP relaxed eight defect structures with PBEsol, and then, with r²SCAN, the best at each charge that the defect held. A relaxation stops, often at its first step in the second functional, once it is predicted to gain under 4 meV more in the first or 8 meV in the second, and that gain is counted. One that runs out of steps may have up to 50 meV left. The size correction (after Kumagai and Oba) uses a static permittivity of 10.8 to 11.8 by axis, from our DFT code's perturbation theory with r²SCAN. That functional gives this crystal a direct gap of only 0.33 eV, so the permittivity is a rough one, from a coarse k-mesh that avoids the points of high symmetry. Of three sites it is on the one that is lowest at a charge of +2, by 0.11 and 0.27 eV in PBEsol. Its other charges were started only there, and on another site its levels may differ.", "VASP then ran HSE06 on one of the defect's structures and on the perfect cell, with the atoms held. Those are the states that were stable in r²SCAN or might become so, and the hybrid hasn't tested any other charge. The valence-band top is the perfect cell's highest level, moved by r²SCAN's step from its k-point to the true top, and the gap of 1.1 eV is HSE06's by our DFT code. These values leave out spin–orbit coupling, which narrows the ground state's gap by 0.02 eV.", "The defect is neutral at every Fermi level, with no level found in the gap. No positive state was found to be stable in the gap. No negative state was found to be stable in the gap.", "Counting from the valence-band top, the study from r²SCAN's energies, in the same gap, has no level in the gap.", "At a charge of 0, its 2 nearest Cu (at first 2.31 Å away) move about 0.6 Å outwards, its nearest Sn (at first 2.43 Å away) moves about 0.5 Å inwards, and its nearest Cd (at first 2.55 Å away) moves about 0.25 Å inwards.", "No run was made at a negative charge, since the search stops where PBEsol shows no level of the defect's own for more electrons, so such a state isn't ruled out.", "Another form of this crystal is 3 meV per atom lower, so this one may be unstable to a distortion that this supercell can't hold."]}, "run_times": {"this_property": ["Our DFT code, r²SCAN single point (16 atoms, 36 k-points): 21 s on 4 vCPUs (Intel Xeon).", "Our DFT code, HSE06 single point with band energies (16 atoms, 54 k-points, bands at 1 k-point): 5.2 min on 16 vCPUs (Intel Xeon).", "Our DFT code, r²SCAN single point with band energies (16 atoms, 64 k-points, bands at 4 k-points): 25 s on 4 vCPUs (Intel Xeon).", "Our DFT code, r²SCAN DFPT permittivity and Born charges with their ground state (16 atoms, 36 k-points): 6.5 min on 16 vCPUs (Intel Xeon).", "Our DFT code, r²SCAN DFPT Γ-point phonons with their ground state (16 atoms, 36 k-points): 57 min on 16 vCPUs (Intel Xeon).", "pydefect, finite-size charge corrections, 5 runs: 2 s each on 4 vCPUs, summing to 10 s.", "Its runs, timed or not, include those on the perfect crystal, and the semilocal search for the defect's structures."]}}